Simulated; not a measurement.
{"formula": "La4Al2O9", "space_group": "P2_1/c", "property": "point defect", "of": {"defect": "Mg on La's site", "site": ["La", "4e", 0.4721, 0.5811, 0.188]}, "method": {"name": "HSE06 supercell at one k-point, with the atoms held where r²SCAN left them after a search in PBEsol, and corrected for its size", "program": "VASP 6.6.1, with our DFT code for the band gap and the permittivities, and pydefect 0.10.1 for the correction", "known_error": "Only two deep acceptors' levels were checked, which were 0.06 and 0.13 eV deeper than measured; it binds localised holes less deeply than our study in r²SCAN, by up to 2 eV in the widest gaps."}, "notes": ["This Mg has no valence electron left to give once the defect's charge is −1, so at +1 the further holes are on the host's atoms. Only the nearest neighbours are listed, so longer bonds may be left out.", "The remaining notes are on the crystal's structure and ground state.", "The gap in r²SCAN is typically 20 to 30% too narrow, by our tests."], "caution": "Some of these results are doubtful; see the notes after them.", "structure": {"cell": {"a": 7.946, "b": 11.087, "c": 11.449, "beta": 109.82}, "sites": [["La", "4e", 0.0246, 0.0943, 0.2922], ["La", "4e", 0.1667, 0.6256, 0.5737], ["La", "4e", 0.3369, 0.1262, 0.9173], ["La", "4e", 0.4721, 0.5811, 0.188], ["Al", "4e", 0.1503, 0.1937, 0.6229], ["Al", "4e", 0.2721, 0.6957, 0.8689], ["O", "4e", 0.0633, 0.7392, 0.8778], ["O", "4e", 0.0703, 0.0079, 0.8981], ["O", "4e", 0.1374, 0.2284, 0.4708], ["O", "4e", 0.2029, 0.0445, 0.6748], ["O", "4e", 0.2694, 0.7172, 0.2388], ["O", "4e", 0.281, 0.2156, 0.2471], ["O", "4e", 0.279, 0.5443, 0.8268], ["O", "4e", 0.4146, 0.7336, 0.0172], ["O", "4e", 0.4252, 0, 0.1064]], "relaxed_in": "r²SCAN", "starting_structure": "a calculated one from the Materials Project"}, "values": {"host_band_gap_eV": 5.71, "stable_charges": null, "transition_levels": [{"charges": "+2/+1", "above_valence_band_eV": null, "below_conduction_band_eV": null}, {"charges": "+1/-1", "above_valence_band_eV": null, "below_conduction_band_eV": null}]}, "ground_state": {"method": "r²SCAN", "program": "our DFT code", "energy_above_hull_meV_per_atom": 12, "magnetic_order": "none"}, "notes_on_the_results": {"notes": ["Charges from +3 to −1 were calculated, in a supercell of 120 atoms whose images lie 11.5 Å apart. There, at one mean-value k-point, away from Γ, VASP relaxed 17 defect structures with PBEsol, and then, with r²SCAN, the best at each charge that the defect held. A relaxation stops, often at its first step in the second functional, once it is predicted to gain under 4 meV more in the first or 8 meV in the second, and that gain is counted. One that runs out of steps may have up to 50 meV left. The size correction (after Kumagai and Oba) uses a static permittivity of 13.2 to 17.8 by axis. Of three sites it is on the one that is lowest at a charge of −1, by 0.02 and 0.11 eV in PBEsol. Its other charges were started only there, and on another site its levels may differ. Of the four sites that La has, only three were calculated.", "VASP then ran HSE06 on four of the defect's structures and on the perfect cell, with the atoms held. Those are the states that were stable in r²SCAN or might become so, and the hybrid hasn't tested any other charge. The valence-band top is the perfect cell's highest level, moved by r²SCAN's step from its k-point to the true top, and the gap of 5.7 eV is HSE06's by our DFT code.", "The study in r²SCAN has these doubts. The closed shell at a charge of +1 came out unstable beside a stable open one, from whose structure it wasn't started. So a lower form or spin of it may have been missed, and its energy and levels aren't settled. By this method a hole also traps itself in the perfect crystal, by 0.65 eV, so no more than the rest of its depth binds it to the defect. The hybrid ran only on its structures, so a level beside a charge of +1 isn't settled here either.", "As the Fermi level rises through the gap, the defect's charge seems to go from +2 to +1, then −1. (+2/+1) isn't settled, and came out 0.76 eV above the valence-band top and 4.95 eV below the conduction-band bottom. (+1/−1) isn't settled, and came out 0.78 eV above the valence-band top and 4.94 eV below the conduction-band bottom. It takes more than one electron at once, but there the charge 0 lies 0.06 eV higher, so near that a negative U isn't shown.", "Counting from the valence-band top, the study from r²SCAN's energies, in the same gap, has (+2/0) unsettled at 0.37 eV; (0/−1) at 1.36 eV. That study's energy at a charge of 0 isn't plain r²SCAN's, whose self-interaction tends to spread a carrier. The trapped hole's energy is taken from its orbital, as calculated in the same structure without that carrier. Not all of that study's levels are settled.", "At a charge of −1, it has 4 O at 1.98 to 2.67 Å, where La had 6 O at 2.37 to 2.51 Å (of which 2 O are now 2.75 to 2.91 Å away), and lies 0.6 Å off the site. At a charge of +1, it has 4 O at 1.99 to 2.06 Å, where La had 6 O at 2.37 to 2.51 Å (of which 2 O are now 2.90 to 3.05 Å away), and lies 0.6 Å off the site, and one O atom has moved 1.7 Å off its site, and two O have formed a bond of 1.50 Å. At a charge of +2, with one unpaired electron and 87% of the atoms' spin on two O, it has 4 O at 1.96 to 2.10 Å, where La had 6 O at 2.37 to 2.51 Å (of which 2 O are now 2.97 to 3.15 Å away), and lies 0.7 Å off the site, and one O atom has moved 1.9 Å off its site, and two O have formed a bond of 1.37 Å.", "At a charge of +2, HSE06 leaves a force of 1.7 eV/Å, net of any in the perfect cell, on an atom, so that state might gain up to some tenths of an eV by relaxing. With self-interaction taken out, the study in r²SCAN traps a hole 1.36 eV from the valence-band top, at a charge of 0. Methods can differ by half an eV or more on such a carrier, even on one structure.", "Much of the conduction-band bottom lies on La, whose 4f levels r²SCAN misplaces, so the defect's levels are less sure than usual.", "HSE06 often makes so wide a gap too narrow, by a few tenths of an eV or, in the widest, by over 2 eV, so levels may lie further from one edge or both than is given, and one just inside the true gap may be missed."]}, "run_times": {"this_property": ["Our DFT code, r²SCAN single point (60 atoms, 12 k-points): 15 s on 16 vCPUs (AMD EPYC).", "Our DFT code, HSE06 single point with band energies (60 atoms, 6 k-points, bands at 1 k-point): 7.9 min on 32 vCPUs (AMD EPYC).", "Our DFT code, r²SCAN single point with band energies (60 atoms, 24 k-points, bands at 4 k-points): 22 s on 16 vCPUs (AMD EPYC).", "Our DFT code, r²SCAN DFPT Γ-point phonons, permittivity and Born charges with their ground state (60 atoms, 12 k-points, further k-points of its own for the field's response): 6.8 min on 16 vCPUs (AMD EPYC).", "pydefect, finite-size charge corrections, 30 runs: 2 to 6 s each on 4 vCPUs, summing to 83 s.", "Its runs, timed or not, include those on the perfect crystal, and the semilocal search for the defect's structures."]}}